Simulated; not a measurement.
{"formula": "ThRh2Ga", "space_group": "P6_3/mmc", "property": "plasma frequency and Fermi velocity", "method": {"name": "r²SCAN", "program": "The DFT code and BoltzTraP2 26.3.1", "known_error": "In our tests on 28 metals, its plasma frequencies missed the measured ones by 13% in the median and were mostly too high, most of all in the magnets Fe and FeSn, at 1.7 and 2.6 times the measured."}, "notes": ["BoltzTraP2 interpolated the bands from 728 irreducible k-points. The sums over the Fermi surface are at 300 K, without spin–orbit coupling. The plasma frequency is Drude's, unscreened. All electrons are taken to have one mean free path λ, which isn't calculated. Correlations that make electrons heavier are left out."], "structure": {"cell": {"a": 4.333, "c": 9.252}, "sites": [["Th", "2c", "1/3", "2/3", 0.25], ["Rh", "4f", "1/3", "2/3", 0.579], ["Ga", "2a", 0, 0, 0]], "relaxed_in": "r²SCAN", "starting_structure": "a calculated one from the Open Quantum Materials Database"}, "values": {"plasma_frequency_eV": 4.07, "rms_fermi_velocity_1e5_m_per_s": 4.77, "resistivity_times_mean_free_path_1e-16_ohm_m2": 15.0, "lowest_plasma_frequency_eV": 3.56, "highest_plasma_frequency_eV": 4.3, "resistivity_times_mean_free_path_along_best_axis_1e-16_ohm_m2": 13.6, "resistivity_times_mean_free_path_along_worst_axis_1e-16_ohm_m2": 18.9}, "ground_state": {"method": "r²SCAN", "program": "dft", "energy_above_hull_meV_per_atom": 10, "magnetic_order": "none"}, "notes_on_the_results": {"notes": ["The plasma frequency is 4.30 eV in the ab plane and 3.56 along c, with a root mean square of 4.07. On their own k-mesh, these sums have 0.52 states per eV and atom at the Fermi level.", "The resistivity times λ is 13.6 × 10⁻¹⁶ Ω m² in the ab plane and 18.9 along c, with a harmonic mean of 15.0."]}, "run_times": {"this_property": ["r²SCAN single point with band energies, 2 runs (8 atoms, 405 k-points): 10 s (bands at 48 k-points) and 14 s (bands at 108 k-points) on 4 vCPUs (Intel Xeon).", "r²SCAN single point with band energies, 5 runs (8 atoms, 405 k-points): from 12 s (bands at 320 k-points) to 15 s (bands at 728 k-points) on 16 vCPUs (Intel Xeon), summing to 66 s.", "BoltzTraP2, band interpolation and Boltzmann transport, 4 runs (8 atoms): from 4 s (5 bands, 48 irreducible k-points) to 8 s (6 bands, 728 irreducible k-points) on 4 vCPUs (AMD EPYC), summing to 22 s.", "Together these used 21 vCPU-minutes."]}}